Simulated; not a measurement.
{"formula": "Rb3AlSe3", "space_group": "C2/m", "property": "refractive index and optical absorption", "method": {"name": "r²SCAN+rVV10 by independent particles, moved to HSE06's gap, without excitons, local fields, phonons or spin–orbit coupling", "program": "dft", "known_error": "In our tests on 54 crystals with direct gaps over 1.2 eV, it missed the refractive index measured below the gap by 3% on average, while Abbe numbers were about a quarter too high, and absorption near the edge was often only half the measured."}, "notes": ["The onsets share the error of HSE06's gap. In our tests on 150 semiconductors to which it gave 1 to 4 eV, HSE06 missed the measured gap by 0.3 eV on average, and was up to about 1 eV too narrow in ionic ones.", "The remaining notes are on the crystal's structure and ground state.", "The gap in r²SCAN+rVV10 is typically 20 to 30% too narrow, by our tests."], "structure": {"cell": {"a": 9.072, "b": 13.533, "c": 8.076, "beta": 103.08}, "sites": [["Rb", "4g", 0, 0.1768, 0], ["Rb", "4h", 0, 0.2552, 0.5], ["Rb", "4i", 0.3897, 0, 0.1465], ["Al", "4i", 0.1629, 0, 0.6492], ["Se", "4i", 0.1049, 0, 0.3373], ["Se", "8j", 0.2113, 0.3567, 0.2256]], "relaxed_in": "r²SCAN+rVV10", "starting_structure": "a calculated one, made by putting other elements into a structure from the Materials Project or the Crystallography Open Database and relaxing it with the learned potential PET-OMat"}, "values": {"refractive_index_at_long_wavelengths": 1.93, "electronic_permittivity": 3.73, "refractive_index_at_589_nm": 2.0, "refractive_index_at_589_nm_by_polarisation": {"at 32° from c": 1.97, "along b": 2.01, "at 45° from a": 2.03}, "birefringence_at_long_wavelengths": 0.052, "birefringence_at_589_nm": 0.063, "abbe_number": 17, "onset_of_direct_absorption_at_1_per_μm_eV": 3.68, "onset_above_band_gap_eV": 0.42, "onset_of_direct_absorption_at_10_per_μm_eV": 4.25, "direct_absorption_at_589_nm_per_μm": 0, "efficiency_of_an_ideal_solar_cell_0.5_μm_thick_by_direct_absorption_percent": 0.6}, "ground_state": {"method": "r²SCAN+rVV10", "program": "dft", "energy_above_hull_meV_per_atom": 0, "magnetic_order": "none"}, "notes_on_the_results": {"notes": ["Every transition is moved up by 0.53 eV, which makes the least direct gap 3.32 eV, as in HSE06. The band gap in HSE06 is 3.26 eV, and without phonons nothing is absorbed between the two.", "The transition across r²SCAN+rVV10's least direct gap, at Γ, is forbidden or nearly so: its Kane energy 2|p|²/m is under 0.01 eV. The first transition at that point whose mean Kane energy is 1 eV or more lies 0.32 eV higher.", "Direct absorption that is under 1 per μm, but can still matter in a thick piece, begins at the least direct gap of 3.32 eV.", "Some polarisation reaches 1 per μm at 3.66 eV, and at 3.86 eV all of them do, a spread of 0.20 eV. The first polarisation lies at 40° from a and the last at 29° from c, 88° apart.", "Up to 10 eV, the mean ε₂, smoothed by 0.1 eV, has peaks of 6.2 at 6.7 eV and 6.0 at 7.1 eV."]}, "run_times": {"this_property": ["HSE06 single point with band energies (14 atoms, 3×3×3 k-mesh, bands at 5 k-points): 24 s on 16 vCPUs (AMD EPYC).", "r²SCAN+rVV10 single point with independent-particle optics (14 atoms, 36 k-points, 161 bands, k·p interpolation between the k-points): 43 s on 4 vCPUs (AMD EPYC).", "r²SCAN+rVV10 single point with independent-particle optics (14 atoms, 36 k-points, 1 k-point for the optics, 34 empty bands): 26 s on 4 vCPUs (AMD EPYC).", "Together these used 11 vCPU-minutes."]}}